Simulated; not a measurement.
{"series": "The residual resistivity of NiSi2 (fluorite) with W on sites of Ni", "what_changes": "their number", "about": "These values are gathered from the members' own records, and the series may have further members that aren't given here. A pair of members is compared in the methods that have both. The methods disagree on it if two put it in opposite orders, each by more than any stated margin, and it's otherwise too close to tell if one is within that margin. Signs are counted likewise. A percentage is null where the mean size is within the margin. Agreement between methods doesn't show that they're right.", "quantities": [{"quantity": "the residual resistivity, in µΩ·cm", "methods_and_checks": ["The Kubo–Greenwood formula on plane-wave DFT in VASP, with our own extrapolation from an added scattering rate η to none, in three random supercells of about 200 sites, with their atoms at rest after relaxations by a learned potential and then PBEsol. The cells' scatter leaves a value unsure by several per cent or more, in all the methods alike, so close members' order is unsure. We didn't calculate whether a crystal would hold so much disorder. We compared about 680 of our results with about 3 defects for each 100 sites, in PBEsol, with the dilute limit by another method and program, which they needn't match exactly. In hosts with ample carriers, about 530 defects with no spin gave a median of 0.99 times that limit, with four fifths between 0.78 and 1.22 times, and all between 0.3 and 2.5. Another 70 weak scatterers, whose limit is under 5 µΩ·cm, gave 0.8 to 2.3 times, and 34 that were run with spin 0.2 to 1.9. In semimetals and other hosts with few carriers, 46 gave 0.1 to 3.3 times. That leaves out the cases that we call unresolved and ten whose guests lay in another place, and no larger amount was compared. The functionals share these errors, so their spread is no bound on them. This method narrowly passed its lab check on crystals. r²SCAN (or PBEsol, for three with moments) was off by a factor of 1.32 on average, where our limit for passing is 1.35, against the measured residual resistivities of 21 crystals with 2 to 26% of vacancies or solutes. It gave 0.6 to 1.3 times the measured value, but 3.5 times for one nitride whose perfect crystal is unstable. It put in the right order all ten pairs that differ only in amount, and whose measured values differ by over 20%. None had interstitials or exchanged atoms, and none was of NiAl, TiN, Ru, Mo, Rh or Ir."], "members": [{"member": "2.9 for each 100 of all its sites, which is 9% of its Ni sites", "r²SCAN": 70.7, "PBEsol": 64.3, "LDA": 62.7}, {"member": "5.8 for each 100 of all its sites, which is 17% of its Ni sites", "r²SCAN": 148.0, "PBEsol": 139.0, "LDA": 136.0}, {"member": "12.1 for each 100 of all its sites, which is 36% of its Ni sites", "note": "In the relaxation up to 18 of a cell's atoms on sites moved by over 0.6 Å, so many of its defects may have changed their form, and the name says only how they began. A cell changed its shape by 4%, which a film's surroundings might not allow. A relaxation stopped early, with forces of up to 0.12 eV/Å and pressures of up to 0.3 GPa.", "r²SCAN": 229.0, "PBEsol": 215.0, "LDA": 211.0}], "agreement": {"margin": 2.0, "all methods": {"on_each_member's_sign": {"agree": 3, "disagree": 0}, "on_each_pair's_order": {"agree": 3, "disagree": 0}}, "PBEsol against r²SCAN": {"on_each_member's_sign": {"agree": 3, "disagree": 0}, "on_each_pair's_order": {"agree": 3, "disagree": 0}, "mean_difference": -9.8, "mean_absolute_difference_as_percent_of_the_mean_size": 6.6, "mean_absolute_difference_in_changes_between_members_as_percent_of_their_mean_size": 4.8}, "LDA against r²SCAN": {"on_each_member's_sign": {"agree": 3, "disagree": 0}, "on_each_pair's_order": {"agree": 3, "disagree": 0}, "mean_difference": -12.7, "mean_absolute_difference_as_percent_of_the_mean_size": 8.5, "mean_absolute_difference_in_changes_between_members_as_percent_of_their_mean_size": 6.3}}}]}